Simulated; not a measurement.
{"formula": "Sr3UO6", "space_group": "P2_1/c", "property": "electric field gradients and quadrupole couplings", "method": {"name": "r²SCAN", "program": "dft", "known_error": "In our tests on 74 crystals, 83 quadrupole couplings of various elements lay typically 10% from the measured ones, and within 25% four times in five, though small ones can be far off."}, "notes": ["The gradients are for atoms at rest. Vzz is the tensor's principal value of largest size. A coupling is the size of eQVzz/h, for the isotope's tabulated quadrupole moment Q (Stone, IAEA, INDC(NDS)-0833, 2021). A site's number counts its element's sites in the structure's order. The gradients are calculated with harder PAW data than usual, which can change the gradients at elements other than U by about a tenth.", "Spin–orbit coupling is left out, which can move the gradients at and beside U. In our tests it moved some heavy elements' by next to nothing, and Bi's in Bi₂Se₃ by over half.", "The remaining notes are on the crystal's structure and ground state.", "A real form can lie above another if it is made at high pressure or temperature. DFT can also misrank two forms, as r²SCAN puts rutile above anatase, and hcp Co above bcc.", "Where empty 5f levels set the gap, that in r²SCAN can be far narrower than a hybrid functional's, and we haven't tested it against measurement.", "With spin–orbit coupling a gap in r²SCAN is usually too narrow, so it needn't be nearer the real one than the gap without."], "caution": "Some of these results are doubtful; see the notes after them.", "structure": {"cell": {"a": 6.007, "b": 6.238, "c": 10.477, "beta": 124.59}, "sites": [["Sr", "2a", 0, 0, 0], ["Sr", "4e", 0.2288, 0.0508, 0.744], ["U", "2d", 0.5, 0, 0.5], ["O", "4e", 0.1671, 0.1768, 0.4487], ["O", "4e", 0.2505, 0.7264, 0.4243], ["O", "4e", 0.3935, 0.061, 0.2749]], "relaxed_in": "r²SCAN", "starting_structure": "a measured one from the Crystallography Open Database"}, "values": {"sites": {"Sr1": {"Vzz_1e21_V_per_m2": -3.49, "asymmetry": 0.91, "isotope": "87Sr", "quadrupole_coupling_size_MHz": 25.7, "highest_NQR_line_MHz": 3.99}, "Sr2": {"Vzz_1e21_V_per_m2": -6.17, "asymmetry": 0.78, "isotope": "87Sr", "quadrupole_coupling_size_MHz": 45.5, "highest_NQR_line_MHz": 7.2}, "U": {"Vzz_1e21_V_per_m2": 15.2, "asymmetry": 0.6, "Vzz_axis": "at 45° to its shortest bond (to O)"}, "O1": {"Vzz_1e21_V_per_m2": -1.22, "asymmetry": 0.56, "isotope": "17O", "quadrupole_coupling_size_MHz": 0.755, "highest_NQR_line_MHz": 0.215}, "O2": {"Vzz_1e21_V_per_m2": -1.27, "asymmetry": 0.19, "isotope": "17O", "quadrupole_coupling_size_MHz": 0.785, "highest_NQR_line_MHz": 0.234}, "O3": {"Vzz_1e21_V_per_m2": 0.89, "asymmetry": 0.41, "isotope": "17O", "quadrupole_coupling_size_MHz": 0.55, "highest_NQR_line_MHz": 0.16}}}, "ground_state": {"method": "r²SCAN", "program": "dft", "energy_above_hull_meV_per_atom": 6, "magnetic_order": "none"}, "notes_on_the_results": {"notes": ["Where the asymmetry is near 1, Vzz's sign and axis say little.", "The remaining notes are on the crystal's structure and ground state.", "The crystal lies 6 meV per atom above another structure of this formula, one built by analogy with a form of Ca₃UO₆, in space group R-3."]}, "run_times": {"this_property": ["r²SCAN single point with electric field gradients (20 atoms, 120 k-points, 800 eV cutoff): 22 s on 16 vCPUs (AMD EPYC)."]}}